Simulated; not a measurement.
{"formula": "LuPd2In", "space_group": "Fm-3m", "property": "shifts of the vibrations at Γ with pressure", "method": {"name": "harmonic modes at Γ, from force constants by perturbation theory in r²SCAN, in cells with 2% less and more volume, with the shape and atoms relaxed", "program": "The DFT code, with our own scripts for the modes and their slopes", "known_error": "In our only test on a metal, Sb, the slope was nearly twice the measured one, while in 14 insulators without moments, half of 62 measured slopes, all under 10 cm⁻¹ per GPa, were met within 0.4."}, "notes": ["A Grüneisen parameter is −d ln ν/d ln V, and a slope is that times the frequency over the bulk modulus, both at zero pressure and 0 K.", "In our tests, two codes' Grüneisen parameters differed by up to 0.15 for lines above 170 cm⁻¹, and mostly by up to 0.4 for those from 90 to 150, and none under 90 was compared. For a line near 90 cm⁻¹ that pressure softens fast, they were −5.9 and −4.4.", "In our tests on 20 non-magnetic metals in r²SCAN, 1.5 times the k-points along each axis changed the highest line's Grüneisen parameter by 3% or less in 18, and by 10 and 14% in the other two.", "The k-points can move a metal's low modes far: in our tests a denser mesh raised one by half in one metal, and made a large imaginary one real in another."], "caution": "Some of these results are doubtful; see the notes after them.", "values": {"highest_mode_slope_cm-1_per_GPa": 2.9, "highest_mode_gruneisen_parameter": 2.6, "least_gruneisen_parameter_of_modes_from_50_cm-1": 2.0, "modes": [{"frequency_cm-1": 88, "symmetry": "T2g", "allowed_in": "Raman", "gruneisen_parameter": 4.0, "slope_cm-1_per_GPa": 2.9, "kinetic_energy_and_motion": "Pd 100%"}, {"frequency_cm-1": 134, "symmetry": "T1u", "allowed_in": "infrared", "gruneisen_parameter": 2.0, "slope_cm-1_per_GPa": 2.1, "kinetic_energy_and_motion": "Lu 65%, Pd 26%"}, {"frequency_cm-1": 136, "symmetry": "T1u", "allowed_in": "infrared", "gruneisen_parameter": 2.6, "slope_cm-1_per_GPa": 2.9, "kinetic_energy_and_motion": "In 68%, Pd 32%"}], "bulk_modulus_GPa": 123}, "structure": {"cell": {"a": 6.663}, "sites": [["Lu", "4a", 0, 0, 0], ["Pd", "8c", 0.25, 0.25, 0.25], ["In", "4b", 0.5, 0.5, 0.5]], "relaxed_in": "r²SCAN", "starting_structure": "a calculated one from the Materials Project"}, "ground_state": {"method": "r²SCAN", "program": "dft", "energy_above_hull_meV_per_atom": 0, "magnetic_order": "none"}, "notes_on_the_results": {"notes": ["If it's really a metal, free electrons largely hide the infrared lines.", "A separate calculation of its harmonic spectrum, by frozen waves, found no imaginary mode at its own wavevectors.", "The remaining notes are on the crystal's structure and ground state.", "Learned potentials relaxed some other structures of this formula and put them higher, and DFT didn't calculate them, so one may still be lower."]}, "run_times": {"this_property": ["r²SCAN relaxation in a fixed cell, 3 runs (4 atoms, 14×14×14 k-mesh, 1 step): 13 to 19 s each on 4 vCPUs (Intel Xeon), summing to 51 s.", "r²SCAN DFPT Γ-point phonons with their ground state, 3 runs (4 atoms, 14×14×14 k-mesh): 3.0 to 4.2 min each on 16 vCPUs (Intel Xeon), summing to 11 min.", "Together these used 2.9 vCPU-hours."]}}